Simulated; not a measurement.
{"formula": "TiSn4O10", "space_group": "P-1", "property": "vacancy", "of": {"defect": "O vacancy", "site": ["O", "2i", 0.2939, 0.4177, 0.1385], "charge": 0}, "method": {"name": "r²SCAN supercell, relaxed in a fixed cell", "program": "dft", "known_error": "In 25 pure metals the vacancy's energy was 0.3 eV from the measured one on average and up to 1.1 eV off, and O's in twelve oxides 0.8 eV and up to 1.9; no alloy or metallic compound was checked, and of magnetic compounds only two oxides, whose O vacancies were 0.3 and 0.9 eV too high."}, "notes": ["It is in a supercell of 120 atoms that repeats every 11.0 Å.", "In the compound the chemical potential of O is at most its element's, and wherever it is lower, the vacancy costs less by as much.", "Only the neutral defect was calculated, though in a crystal with a gap a charged one may cost less.", "An element's sites are numbered in the order in which the structure lists them.", "The values leave out spin–orbit coupling.", "The remaining notes are on the crystal's structure and ground state.", "The gap in r²SCAN is typically 20 to 30% too narrow, by our tests."], "values": {"formation_energy_with_its_atom_put_in_its_element_eV": 4.37, "the_same_with_no_atom_moved_eV": 4.99, "element_as": "O₂ molecules", "change_of_net_moment_muB": 0.0}, "structure": {"cell": {"a": 4.732, "b": 5.679, "c": 13.373, "alpha": 78.88, "beta": 89.95, "gamma": 89.94}, "sites": [["Ti", "2i", 0, 0.3982, 0.8014], ["Sn", "1a", 0, 0, 0], ["Sn", "1e", 0.5, 0.5, 0], ["Sn", "2i", 0, 0.7963, 0.6016], ["Sn", "2i", 0.4977, 0.3003, 0.6025], ["Sn", "2i", 0.4998, 0.1015, 0.1995], ["O", "2i", 0.1895, 0.3236, 0.9343], ["O", "2i", 0.1914, 0.5253, 0.3325], ["O", "2i", 0.1911, 0.7026, 0.7435], ["O", "2i", 0.1907, 0.9063, 0.142], ["O", "2i", 0.1909, 0.1184, 0.5399], ["O", "2i", 0.2937, 0.2161, 0.7413], ["O", "2i", 0.2939, 0.4177, 0.1385], ["O", "2i", 0.3067, 0.6175, 0.5387], ["O", "2i", 0.3121, 0.0229, 0.3395], ["O", "2i", 0.3115, 0.8219, 0.9409]], "relaxed_in": "r²SCAN", "starting_structure": "a calculated one from the Materials Project"}, "ground_state": {"method": "r²SCAN", "program": "dft", "energy_above_hull_meV_per_atom": 21, "magnetic_order": "none"}, "notes_on_the_results": {"notes": ["Of the sites that DFT relaxed, the cheapest is O7.", "Relaxing moves the nearest atoms: 1 Ti by 0.25 Å outwards; 2 Sn by 0.12 Å inwards.", "The crystal's gap in r²SCAN is 2.61 eV, and the vacancy leaves 2.0 electrons in it, about 1.1 eV above the valence band.", "A learned potential (PET-OMat) gave DFT its first guesses, and found no other low minimum by pushing the atoms around this vacancy. Also relaxed: O6, 0.02 eV higher (its largest move is Ti's 0.25 Å and its highest filled level lies about 1.1 eV above the valence band); O10, 0.07 eV higher (its largest move is Sn's 0.17 Å and its highest filled level lies about 0.8 eV above the valence band); O9, 0.11 eV higher (its largest move is Sn's 0.14 Å and its highest filled level lies about 0.9 eV above the valence band); O4, 0.16 eV higher; O8, 0.17 eV higher; O2, 0.18 eV higher; O1, 0.19 eV higher; O3, 0.20 eV higher; O5, 0.26 eV higher."]}, "run_times": {"this_property": ["The learned potential PET-OMat, relaxations of a supercell with a vacancy (119 atoms, 10 defect positions): 3.3 min on 16 vCPUs (AMD EPYC).", "r²SCAN relaxation in a fixed cell, 14 runs (8 k-points): from 71 s (120 atoms, 6 steps) to 2.9 min (119 atoms, 13 steps) on 16 vCPUs (AMD EPYC), summing to 26 min.", "r²SCAN single point, 42 runs: from 9 s (30 atoms, 32 k-points) to 2.2 min (119 atoms, 8 k-points, spin-polarised) on 16 vCPUs, summing to 53 min.", "Together these used 22 vCPU-hours.", "Its runs, timed or not, include those on the perfect crystal, but not any shared ones behind its element's energy."]}}